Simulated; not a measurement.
{"material": "amorphous Sb₄₈Se₅₂", "nominal_atomic_percent": {"Sb": 48.0, "Se": 52.0}, "how_its_cells_were_made": "A learned potential (a NEP) cooled 6 melts of about 100 atoms (starting temperature 1200 K) at 0.7 K/ps, under 0.3 GPa, and another, PET-MAD, annealed them. VASP, in r²SCAN+rVV10 without spin, then relaxed each glass's atoms and volume at 0 K. The melts were cooled under a load, which was chosen to bring six trial glasses near their measured densities. So fast a quench leaves more disorder than a real glass has, and the composition may really crystallise or unmix.", "cell": "Number 2 of 5. One cell's values scatter about the glass's.", "atoms_in_the_cell": {"Sb": 48, "Se": 52}, "structure": {"method": "A learned potential's quench, last relaxed in r²SCAN+rVV10 by our DFT code.", "cubic_cell_side_angstrom": 14.531, "positions_angstrom": {"Sb": [[8.49, 11.9, 5.85], [9.73, 6.84, 7.63], [2.42, 3.24, 12.07], [4.74, 13.93, 5.52], [2.07, 4.17, 1.34], [0.51, 9.69, 8.39], [4.45, 8.35, 3.08], [9.13, 13.48, 9.31], [3.21, 6.78, 10.29], [10.09, 10.1, 11.27], [11.3, 9.33, 7.35], [7.39, 8.14, 6.43], [2.55, 14.12, 7.44], [5.16, 11.12, 5.78], [12.89, 0.88, 7.65], [6.93, 12.52, 14.38], [7.25, 11.0, 2.35], [12.83, 13.09, 0.69], [2.48, 11.33, 6.79], [0.92, 10.27, 14.18], [13.43, 4.49, 7.18], [13.2, 11.83, 5.66], [13.22, 2.22, 11.38], [6.71, 5.44, 10.2], [12.05, 0.2, 3.06], [5.59, 1.32, 9.48], [9.46, 6.96, 3.1], [5.54, 4.14, 6.58], [5.56, 2.61, 0.01], [6.23, 11.4, 10.88], [2.19, 5.25, 5.25], [9.7, 0.47, 12.57], [8.07, 2.84, 9.92], [12.66, 5.42, 0.13], [2.35, 10.47, 10.53], [4.22, 2.38, 4.0], [4.42, 11.26, 2.99], [13.77, 6.56, 10.59], [0.02, 8.2, 4.1], [1.87, 13.65, 12.68], [8.66, 1.59, 5.54], [4.17, 8.31, 13.91], [10.58, 9.44, 0.86], [8.69, 1.13, 1.71], [8.34, 3.86, 7.28], [0.75, 0.09, 0.63], [8.93, 6.79, 13.61], [11.08, 3.62, 1.85]], "Se": [[6.24, 8.47, 0.99], [0.24, 2.57, 8.36], [2.52, 7.82, 1.37], [10.97, 5.07, 4.02], [12.74, 7.61, 6.01], [9.66, 9.65, 5.13], [11.55, 11.1, 2.46], [8.72, 7.1, 10.03], [11.03, 5.51, 12.66], [0.62, 12.01, 1.59], [12.46, 7.63, 1.46], [4.14, 3.33, 8.59], [11.73, 2.7, 6.2], [3.56, 4.92, 13.86], [6.19, 0.25, 1.3], [12.02, 1.24, 13.52], [4.03, 4.99, 3.31], [6.65, 0.37, 7.07], [7.64, 2.87, 3.55], [0.99, 11.05, 4.66], [11.86, 9.82, 13.17], [12.01, 5.11, 9.24], [7.0, 13.79, 11.44], [5.17, 6.6, 7.22], [13.91, 14.22, 4.81], [10.46, 13.24, 6.91], [11.36, 1.33, 9.78], [3.36, 1.84, 1.46], [0.07, 11.82, 12.24], [7.84, 10.2, 12.72], [7.24, 6.54, 4.4], [8.1, 13.25, 3.68], [3.63, 12.86, 9.46], [9.45, 13.2, 14.51], [4.42, 1.51, 12.4], [0.07, 5.53, 3.82], [8.48, 2.46, 13.94], [13.97, 12.1, 8.16], [4.19, 8.94, 9.28], [8.54, 5.38, 1.22], [12.89, 8.93, 9.91], [6.77, 5.57, 12.8], [7.94, 11.12, 8.93], [10.92, 12.54, 10.94], [2.36, 8.0, 5.23], [0.62, 2.75, 13.85], [3.49, 10.87, 13.98], [1.65, 8.04, 11.96], [13.3, 2.39, 2.57], [1.89, 2.33, 4.92], [1.1, 6.35, 8.73], [0.89, 0.71, 10.86]]}}, "density": {"method": "The volume that VASP's r²SCAN+rVV10 gave after the learned potential's quench.", "known_error": "It was about 4% under the measured density in 32 chalcogenide glasses and films.", "g_per_cm3": 5.39}, "thermal_conductivity": {"method": "Calculated by the harmonic theory of Allen and Feldman, in r²SCAN+rVV10 without spin, by our plane-wave PAW DFT code. That relaxed the cell's atoms again at its volume, to 0.003 eV/Å, and found its force constants by perturbation theory, at 300 eV and Γ. They were interpolated to 4×4×4 wavevectors. The long-ranged forces of the Born charges are left out in this cell, and the levels there are smeared by 0.05 eV. A mode's diffusivity sums its couplings to the others by the heat flux, and we gave that sum's delta function a Gaussian's standard deviation of 0.32 meV, which is four spacings of the lower half of the modes. The modes have Bose–Einstein statistics, and the structure is frozen at every temperature. Anharmonicity, the long free paths of sound waves, any electrons' heat and a film's interfaces are left out.", "known_error": "It usually reads low, and it failed its check on changes. For about 35 chalcogenide glasses and films at room temperature, it gave a median of about 0.75 of the measured value, and 0.6 to 1.15 for eight in ten. Most bulk selenides read about 0.7, as did Ge₂Sb₂Te₅, the best-measured film, while one laboratory's films and two Te-rich glasses mostly read high. It followed the changes among bulk Ge–Ga–Se glasses, but among like tellurides it did worse than assuming none. Other temperatures are unchecked, and many such glasses soften or crystallise below 600 K.", "at_300_k_w_per_m_k": 0.162, "along_x_y_and_z_at_300_k_w_per_m_k": [0.15, 0.163, 0.173], "by_temperature_w_per_m_k": {"100 K": 0.147, "150 K": 0.156, "200 K": 0.159, "250 K": 0.161, "300 K": 0.162, "400 K": 0.163, "500 K": 0.164, "600 K": 0.164}, "notes_on_the_results": {"cautions": ["Its response to a field was very uneven, or off by over 10% by the program's estimate, so it was run again without the field."]}}, "notes_on_the_results": {"remarks": ["One melt gave no relaxation. The relaxation stalled."]}, "run_times": ["r²SCAN+rVV10 relaxation, perturbation theory with a field and Allen–Feldman sums in our DFT code (100 atoms): 1,156 s on 16 vCPUs (AMD EPYC).", "r²SCAN+rVV10 relaxation, perturbation theory and Allen–Feldman sums in our DFT code (100 atoms): 1,071 s on 16 vCPUs (AMD EPYC)."]}